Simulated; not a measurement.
{"film": "amorphous In–Ga–Zn oxide (In:Ga:Zn = 3:1:1)", "defect": "an oxygen vacancy", "method": "Plane-wave PAW DFT in VASP 6.6.1, with the potentials In_d, Ga_d_GW, Zn, O and H, at 450 eV, in a periodic amorphous cell of about 72 metal atoms, made self-consistent at the one k-point (¼, ¼, ¼). Each run begins with a rough one in PBEsol, which in a charged cell gives a BRMIX warning, as it starts from neutral atoms. Every run is a single point at a structure that r²SCAN relaxed in our DFT code, in a cell that a learned potential had quenched. A defect's structure is a minimum from a search about one site. It needn't be the lowest there, nor its charge the stable one. The cell has one defect for about 100 O, and a uniform background cancels any charge. Its O are matched to the perfect film's by the least movement, which also names any vacant site, and a distance from the defect is from the nearest of that site and its H. r²SCAN and LAK are meta-GGAs, and HSE06 is a screened hybrid. A quadrupole coupling, as NMR sees it, is C_Q = eQV_zz/h, where V_zz is the largest principal value in size of the electric field gradient at the nucleus, with the atoms at rest and no spin. η is that tensor's asymmetry, from 0 to 1, and near 1 the sign of C_Q means little. Q is 2.85783 for ²H, −25.58 for ¹⁷O, 772 for ¹¹⁵In, 107 for ⁷¹Ga and 122 for ⁶⁷Zn, in mb (Pyykkö, Mol. Phys. 116, 1328, 2018), the last good to 8%. The cores are frozen, so their polarisation is left out. The atoms described are any H, any hydroxyl's O, the nearest metal to any H on metal and, where electrons are trapped, the nearby metal or pair of metals whose spheres gain most s electrons in r²SCAN. Beside an H, those must also match the metals that hold the electrons in our DFT code. If that leaves no O or no metal, the most changed one is added, which is that within 4 Å whose 1s level the defect moves most, up or down. In, Ga and Zn count as bonded to O within 2.65, 2.35 and 2.5 Å, and to H within 2.45, 2.2 and 2.25, and H to O within 1.3.", "film's_making": "The film is modelled by 8 cubic, periodic and stoichiometric cells of 168 atoms, with no surface and no hydrogen of their own. A learned potential cooled each from a melt, at 10 K/ps from 1,900 to 700 K, at no pressure. r²SCAN relaxed the cells to zero pressure, though a cube keeps a shear stress of about 1 GPa, and aged them: it put a vacancy (neutral, and +2) or a proton at each O, or a hydride beside each metal atom, relaxed, undid that and relaxed again, and kept any form that was over 0.04 eV lower with no O–O or metal–metal bond. A wider search can still find lower ones. A sputtered or ALD film isn't made so, and its structure may differ.", "known_errors": "Against PySCF's r²SCAN with all electrons in 11 small molecules, the gradients at In, Ga and Zn were on average 10 to 12% too small with the usual potentials, and 2 to 4% with semicore ones, which free the next s and p shells. With either they were about 4% too small at O, and 3% too large at H. In four cells of amorphous InGaZnO₄, semicore potentials raised In's by 10%, Ga's by 9% and Zn's by 4%. No value here is corrected for that. In five defects' cells with the usual potentials, a cutoff of 600 eV or four k-points moved an element's in r²SCAN by under 1% on average. No larger cell was tried, and no second code has repeated a film.", "lab_check": "Against seven measured couplings of Zn, Ga and O in crystalline oxides and hydroxides, r²SCAN's median miss was 20%, which misses our bar of 15%, LAK's 20% and HSE06's 18%. r²SCAN's were 20 to 26% too small at three Ga, 43% at the one Zn, and up to 17% too large at three O. With semicore potentials, which we tried afterwards, its median miss was 18%. We found none at In or H, or in a film.", "series": "Quadrupole couplings: oxygen vacancies in amorphous In–Ga–Zn oxide (In:Ga:Zn = 3:1:1)", "cell": {"name": "cell 6, site 152", "atoms_with_no_defect": "In42 Ga14 Zn14 O98", "side_Å": 13.04, "film's_density_g/cm³": 6.27}, "charge": "+2", "metals_about_the_vacant_site_in_the_perfect_film": "In3Zn", "atoms_within_4_Å_of_the_defect_or_described_below,_by_their_numbers_in_this_cell,_xyz_in_Å": "the vacant site: 0.00 0.00 0.00; O 150: 0.04 -0.82 2.31; In 25: 1.56 0.54 1.84; O 147: -1.60 -0.05 -1.90; In 34: -1.38 -1.90 1.09; O 128: 2.47 0.93 -0.15; Zn 67: -0.99 2.40 0.56; O 117: 2.03 -1.91 0.12; O 124: 0.74 2.46 1.26; In 30: 2.33 -0.71 -1.63; O 163: -0.90 -2.78 -0.67; O 94: -0.22 2.64 -1.54; O 86: -2.74 1.79 0.49; In 5: -0.32 1.14 -3.15; O 126: -3.20 -0.92 0.90; O 131: 1.04 -1.90 -2.70; In 38: 1.79 2.85 -0.87; In 23: -3.39 0.33 -0.92; O 88: 1.75 0.86 -2.98; In 41: -1.18 -1.80 -2.94; Zn 66: 1.01 -3.51 0.03; Zn 65: -0.64 0.32 3.92", "about_this_form": ["A wider search in r²SCAN has since found a lower form at this site and charge."], "nuclei": [{"nucleus": "¹⁷O of atom 150", "is": "the most changed O within 4 Å", "neighbours_(and_how_many_O_each_metal_has)": "Zn at 2.05 Å (4 O), Zn at 2.08 Å (4 O), In at 2.10 Å (5 O), In at 2.16 Å (4 O)", "from_the_defect_Å": 2.46, "in_the_perfect_film": "Zn at 1.94 Å (4 O), Zn at 1.96 Å (4 O), In at 2.09 Å (6 O), In at 2.29 Å (5 O)", "moved_from_there_Å": 0.28, "in_the_perfect_film_in_r²SCAN": {"C_Q_MHz": -1.72, "η": 0.84}, "C_Q_MHz": {"r²SCAN": 2.65, "LAK": 2.49, "HSE06": 2.82}, "η": {"r²SCAN": 0.48, "LAK": 0.36, "HSE06": 0.58}}, {"nucleus": "¹¹⁵In of atom 34", "is": "the most changed metal within 4 Å", "neighbours": "O at 2.02, 2.05, 2.07 and 2.16 Å; nearest metal Zn at 2.84 Å", "from_the_defect_Å": 2.59, "in_the_perfect_film": "O at 2.09, 2.11, 2.12, 2.15 and 2.29 Å; nearest metal Zn at 2.97 Å", "moved_from_there_Å": 0.49, "in_the_perfect_film_in_r²SCAN": {"C_Q_MHz": 276, "η": 0.64}, "C_Q_MHz": {"r²SCAN": -247, "LAK": -244, "HSE06": -266}, "η": {"r²SCAN": 0.94, "LAK": 0.92, "HSE06": 0.91}}], "other_atoms_within_4_Å": {"columns": "the atom (and its neighbours), its distance from the defect in Å, C_Q in MHz in the perfect film in r²SCAN, the same here in r²SCAN, LAK and HSE06, and η here in r²SCAN", "rows": ["In 25 (5 O, was 6 O) 2.47 192 198 194 208 0.47", "O 147 (In3) 2.48 4.10 4.52 4.09 4.86 0.83", "O 128 (In4) 2.64 1.97 -1.07 -1.09 -1.09 0.65", "Zn 67 (4 O) 2.66 -25.4 -38.9 -39.1 -41.1 0.51", "O 117 (In2Zn) 2.79 4.28 2.87 2.62 3.04 0.52", "O 124 (In3Zn) 2.87 -1.39 1.45 1.39 1.49 0.37", "In 30 (5 O) 2.93 322 377 369 395 0.31", "O 163 (In3Zn, was In3) 3.00 4.19 -4.79 -4.46 -5.10 0.62", "O 94 (In2GaZn) 3.07 1.75 2.13 1.92 2.32 0.82", "O 86 (In2Zn2) 3.31 1.60 -2.06 1.99 -2.12 0.91", "In 5 (5 O) 3.37 -302 -230 -228 -243 0.49", "O 126 (In3Zn) 3.44 -1.88 2.02 1.92 2.12 0.70", "O 131 (In3) 3.46 6.24 6.26 5.82 6.55 0.26", "In 38 (6 O) 3.48 105 -147 -145 -154 0.90", "In 23 (5 O) 3.53 110 113 113 120 0.73", "O 88 (In2Ga) 3.56 6.39 6.21 5.85 6.43 0.30", "In 41 (6 O) 3.64 -97 -266 -264 -281 0.10", "Zn 66 (4 O, was 3 O) 3.65 51.0 -24.8 -25.1 -25.6 0.84", "Zn 65 (4 O) 3.98 15.8 18.9 19.2 19.3 0.36"]}, "run_times": ["r²SCAN ground state, with core levels and field gradients, in VASP, 2 runs (167 to 168 atoms): 636 to 889 s each on 16 vCPUs (AMD EPYC, Intel Xeon).", "LAK ground state, with core levels and field gradients, in VASP (167 atoms): 737 s on 16 vCPUs (Intel Xeon).", "HSE06 ground state, with core levels and field gradients, in VASP (167 atoms): 2,468 s on 16 vCPUs (Intel Xeon)."]}